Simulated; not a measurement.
{"formula": "Sc4Sb2TeSe", "space_group": "P2/m", "property": "Mössbauer parameters", "of": {"nucleus": "121Sb"}, "method": {"name": "r²SCAN", "program": "dft", "known_error": "In our tests its isomer shifts missed 16 measured ones by 0.5 mm/s on average, and its quadrupole couplings missed 83 measured ones of various elements, three of them Sb's, by 10% in the median."}, "notes": ["The parameters are for atoms at rest. Velocities are for the γ ray of 37.13 keV. The coupling is eQVzz, for the ground level's tabulated quadrupole moment Q of −543 mb (Stone, IAEA, INDC(NDS)-0833, 2021). A site's number counts its element's sites in the structure's order.", "The isomer shift is against InSb, from the density at the nucleus by a straight line that is fitted to the measured shifts of 16 sites. In our tests that line put InSb itself at +0.47 mm/s, and not at zero. How well it ranks similar crystals hasn't been tested.", "Spin–orbit coupling is left out, which can move the gradients at and beside Sb and Te. In our tests it moved some heavy elements' by next to nothing, and Bi's in Bi₂Se₃ by over half.", "Where the asymmetry is near 1, the signs and Vzz's axis say little."], "caution": "Some of these results are doubtful; see the notes after them.", "values": {"sites": {"Sb1": {"isomer_shift_mm_per_s": 1.49, "quadrupole_coupling_mm_per_s": 0.21, "Vzz_1e21_V_per_m2": -0.47, "asymmetry": 0.91, "Vzz_axis": "at 45° to its shortest bond (to Sc)"}, "Sb2": {"isomer_shift_mm_per_s": 1.57, "quadrupole_coupling_mm_per_s": -0.14, "Vzz_1e21_V_per_m2": 0.33, "asymmetry": 0.9, "Vzz_axis": "at 48° to its shortest bond (to Sc)"}}, "mean_isomer_shift_mm_per_s": 1.53}, "structure": {"cell": {"a": 7.089, "b": 4.086, "c": 7.095, "beta": 109.41}, "sites": [["Sc", "2m", 0.2469, 0, 0.7384], ["Sc", "2n", 0.2537, 0.5, 0.2608], ["Sb", "1a", 0, 0, 0], ["Sb", "1f", 0, 0.5, 0.5], ["Te", "1e", 0.5, 0.5, 0], ["Se", "1g", 0.5, 0, 0.5]], "relaxed_in": "r²SCAN", "starting_structure": "a calculated one from the Alexandria database"}, "ground_state": {"method": "r²SCAN", "program": "dft", "energy_above_hull_meV_per_atom": 52, "magnetic_order": "none"}, "notes_on_the_results": {"notes": ["At Sb1, a coarser mesh of k-points changes the quadrupole coupling by 0.03 mm/s.", "At Sb2, a coarser mesh of k-points changes the quadrupole coupling by 0.02 mm/s.", "By Löwdin's projections, Sb1's valence shell holds 1.61 s and 4.12 p electrons, of which the p orbital along the axis of Vzz holds 1.38 electrons, and the two across it 1.37 each on average; Sb2's valence shell holds 1.57 s and 4.10 p electrons, of which the p orbital along the axis of Vzz holds 1.38 electrons, and the two across it 1.36 each on average. These counts move charge from anions to cations, so they compare only between sites with like neighbours, and to about 0.03 electron. In our tests an imbalance of under 0.2 electron followed the gradient poorly. In a few test crystals an s electron was worth about −19 mm/s of shift, and a p electron +1."]}, "run_times": {"this_property": ["r²SCAN single point with electric field gradients, 2 runs (8 atoms): 26 s (960 k-points) and 33 s (1,920 k-points) on 16 vCPUs (AMD EPYC).", "r²SCAN single point (8 atoms, 432 k-points): 19 s on 16 vCPUs (AMD EPYC).", "Together these used 21 vCPU-minutes."]}}